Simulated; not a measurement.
{"formula": "C17H15ClO5", "space_group": "P-1", "property": "refractive index and optical absorption", "method": {"name": "r²SCAN+rVV10 by independent particles, moved to HSE06's gap, without excitons, local fields, phonons or spin–orbit coupling", "program": "dft", "known_error": "In our tests on three crystals of molecules or rare-gas atoms the refractive index was 6 to 9% too high, partly because their relaxed cells are denser than the measured ones."}, "notes": ["Local fields, which are strong in a molecule or a molecular ion, would lower the index most along its bonds, and can halve the birefringence, though they hardly changed a carbonate's.", "The onsets rest on HSE06's gap, which is too narrow in such crystals, and leave out excitons, which lower a real edge and so take back much of that error, or reverse it. In our two tests, that gap lay 0.3 and 0.4 eV above the measured edge of absorption.", "Coordinates of k are in the reciprocal axes of the conventional cell.", "The remaining notes are on the crystal's structure and ground state.", "In a crystal of molecules, the gap in r²SCAN+rVV10 was typically 35 to 45% narrower than by G₀W₀ in our tests."], "caution": "Some of these results are doubtful; see the notes after them.", "structure": {"cell": {"a": 8.035, "b": 8.916, "c": 10.522, "alpha": 85.33, "beta": 75.86, "gamma": 82.36}, "sites": [["C", "2i", 0.021, 0.2086, 0.3982], ["C", "2i", 0.0338, 0.9899, 0.7228], ["C", "2i", 0.0881, 0.8919, 0.6208], ["C", "2i", 0.0976, 0.7365, 0.9644], ["C", "2i", 0.1289, 0.0119, 0.1927], ["C", "2i", 0.1882, 0.6818, 0.4227], ["C", "2i", 0.1836, 0.9147, 0.0797], ["C", "2i", 0.189, 0.2083, 0.3147], ["C", "2i", 0.175, 0.489, 0.7852], ["C", "2i", 0.1978, 0.5887, 0.998], ["C", "2i", 0.2418, 0.111, 0.2123], ["C", "2i", 0.2443, 0.4749, 0.8961], ["C", "2i", 0.2294, 0.384, 0.6888], ["C", "2i", 0.3671, 0.3521, 0.9103], ["C", "2i", 0.3543, 0.2652, 0.7055], ["C", "2i", 0.4225, 0.2461, 0.8158], ["C", "2i", 0.4595, 0.3033, 0.2743], ["H", "2i", 0.0252, 0.2835, 0.0544], ["H", "2i", 0.1193, 0.0671, 0.7378], ["H", "2i", 0.0772, 0.5813, 0.7727], ["H", "2i", 0.1729, 0.7896, 0.8753], ["H", "2i", 0.1921, 0.5966, 0.3535], ["H", "2i", 0.2099, 0.7911, 0.3704], ["H", "2i", 0.215, 0.8946, 0.5559], ["H", "2i", 0.1761, 0.3924, 0.603], ["H", "2i", 0.2869, 0.6484, 0.4785], ["H", "2i", 0.3683, 0.1107, 0.1457], ["H", "2i", 0.4217, 0.3419, 0.9952], ["H", "2i", 0.4687, 0.3428, 0.1722], ["H", "2i", 0.4836, 0.6195, 0.6781], ["H", "2i", 0.5165, 0.1507, 0.8278], ["H", "2i", 0.4727, 0.8112, 0.7211], ["O", "2i", 0.0195, 0.6894, 0.5085], ["O", "2i", 0.0551, 0.836, 0.0685], ["O", "2i", 0.2416, 0.5672, 0.1015], ["O", "2i", 0.2841, 0.3081, 0.3445], ["O", "2i", 0.324, 0.9058, 0.0026], ["Cl", "2i", 0.4287, 0.135, 0.5849]], "relaxed_in": "r²SCAN+rVV10", "starting_structure": "a measured one from the Crystallography Open Database"}, "values": {"refractive_index_at_long_wavelengths": 1.79, "electronic_permittivity": 3.19, "refractive_index_at_589_nm": 1.84, "refractive_index_at_589_nm_by_polarisation": {"at 41° from b": 1.65, "along a": 1.76, "at 40° from c": 2.09}, "birefringence_at_long_wavelengths": 0.377, "birefringence_at_589_nm": 0.449, "abbe_number": 17, "onset_of_direct_absorption_at_1_per_μm_eV": 4.05, "onset_above_band_gap_eV": 0.8, "onset_of_direct_absorption_at_10_per_μm_eV": 4.09, "direct_absorption_at_589_nm_per_μm": 0, "efficiency_of_an_ideal_solar_cell_0.5_μm_thick_by_direct_absorption_percent": 0.7}, "ground_state": {"method": "r²SCAN+rVV10", "program": "dft", "energy_above_hull_meV_per_atom": 249, "magnetic_order": "none"}, "notes_on_the_results": {"notes": ["Every transition is moved up by 0.84 eV, which makes the least direct gap 3.25 eV, as in HSE06. That is also its band gap.", "The transition across r²SCAN+rVV10's least direct gap, at the zone-boundary point k = (0, 0.5, 0), is forbidden or nearly so: its Kane energy 2|p|²/m is under 0.01 eV. The first transition at that point whose mean Kane energy is 1 eV or more lies 0.84 eV higher.", "Direct absorption that is under 1 per μm, but can still matter in a thick piece, begins at the least direct gap of 3.25 eV.", "Some polarisation reaches 1 per μm at 3.69 eV, but from 3.78 to 4.04 eV none does, and only at 4.24 eV do they all. The first polarisation lies at 33° from b and the last at 32° from a, 59° apart. In between, the strongest absorption falls back to 0.00 per μm, at 3.94 eV.", "Up to 10 eV, the mean ε₂, smoothed by 0.1 eV, has 7 peaks, of which the lowest in energy and the most prominent are 3.1 at 4.2 eV, 4.1 at 5.2 eV, 2.8 at 6.3 eV and 2.0 at 9.6 eV.", "A weaker band lies below the main absorption, and the onset at 1 per μm may be either's.", "The remaining notes are on the crystal's structure and ground state.", "Its volume ends 8% smaller than in the measured structure from which it began. The calculation leaves out thermal and zero-point expansion."]}, "run_times": {"this_property": ["HSE06 single point with band energies (76 atoms, 12 k-points, bands at 6 k-points): 35 s on 32 vCPUs (Intel Xeon).", "r²SCAN+rVV10 single point with independent-particle optics (76 atoms, 32 k-points, 299 bands, k·p interpolation between the k-points): 83 s on 16 vCPUs (Intel Xeon).", "r²SCAN+rVV10 single point with independent-particle optics (76 atoms, 32 k-points, 1 k-point for the optics, 97 empty bands): 25 s on 16 vCPUs (AMD EPYC).", "Together these used 47 vCPU-minutes."]}}